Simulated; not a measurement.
{"formula": "Ca(SH)2", "space_group": "P-3m1", "property": "electric field gradients and quadrupole couplings", "method": {"name": "r²SCAN+rVV10", "program": "dft", "known_error": "In our tests on 74 crystals, 83 quadrupole couplings of various elements lay typically 10% from the measured ones, and within 25% four times in five, though small ones can be far off."}, "notes": ["The gradients are for atoms at rest. Vzz is the tensor's principal value of largest size. A coupling is the size of eQVzz/h, for the isotope's tabulated quadrupole moment Q (Stone, IAEA, INDC(NDS)-0833, 2021).", "Our tests had no ²H.", "The remaining notes are on the crystal's structure and ground state.", "The gap in r²SCAN+rVV10 is typically 20 to 30% too narrow, by our tests."], "structure": {"cell": {"a": 4.339, "c": 5.82}, "sites": [["Ca", "1a", 0, 0, 0], ["H", "2d", "1/3", "2/3", 0.4609], ["S", "2d", "1/3", "2/3", 0.2301]], "relaxed_in": "r²SCAN+rVV10", "starting_structure": "a calculated one, made by putting other elements into a structure from the Materials Project or the Crystallography Open Database and relaxing it with the learned potential PET-OMat"}, "values": {"sites": {"Ca": {"Vzz_1e21_V_per_m2": 0.97, "asymmetry": 0.0, "isotope": "43Ca", "quadrupole_coupling_size_MHz": 0.953, "highest_NQR_line_MHz": 0.204}, "H": {"Vzz_1e21_V_per_m2": 2.2, "asymmetry": 0.0, "isotope": "2H", "quadrupole_coupling_size_MHz": 0.152, "highest_NQR_line_MHz": 0.114}, "S": {"Vzz_1e21_V_per_m2": 16.3, "asymmetry": 0.0, "Vzz_axis": "along c (towards a neighbouring H)", "isotope": "33S", "quadrupole_coupling_size_MHz": 27.3, "highest_NQR_line_MHz": 13.7}}}, "ground_state": {"method": "r²SCAN+rVV10", "program": "dft", "energy_above_hull_meV_per_atom": 51, "magnetic_order": "none"}, "notes_on_the_results": {"notes": ["By Löwdin's projections, S's p orbital along the axis of Vzz holds 1.24 electrons, and the two across it 1.79 each on average. These counts move charge from anions to cations, so they compare only between sites with like neighbours, and to about 0.03 electron. In our tests such counts followed large changes of a gradient, but not always those of about 10%."]}, "run_times": {"this_property": ["r²SCAN+rVV10 single point with electric field gradients (5 atoms, 525 k-points): 5 s on 4 vCPUs (Intel Xeon).", "r²SCAN+rVV10 single point (5 atoms, 525 k-points): 5 s on 4 vCPUs (Intel Xeon).", "Together these used 40 vCPU-seconds."]}}